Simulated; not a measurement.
{"material": "Pm-3m SrTiO₃(110), distorted by relaxation, on Pm-3m NiAl(110)", "what": "A dielectric film's permittivity, and the inverse capacitance of its ideal interface, calculated in r²SCAN+rVV10", "check_against_measurements": "The interface capacitance from this method failed its check against measurements, so it is only an ideal, abrupt interface's and shouldn't be taken for a real device's. On six measured capacitors it did worse than guessing, being about 60 m²/F too low for two of amorphous Al₂O₃, for which sapphire stood in, and from 7 too low to 9 too high for the others. The permittivities were far better than guessing, but also missed the bars that were set beforehand: the static one through a few crystals with soft modes, and the electronic one narrowly.", "cell": {"method": "Both lattices are from r²SCAN+rVV10 in VASP, and the electrode is strained to fit the film. This is the pair's smallest fit, whose faces needn't be those that would grow. The learned potential PET-MAD, with D3's dispersion, relaxed 32 placings and chose the endings and how the two lie. r²SCAN+rVV10 in our DFT code then relaxed the stack to 0.01 eV/Å, within any symmetry that it nearly had, and with the electrode's last 3 Å held where that potential left it. The DFT runs have no spin. It wasn't searched for unstable modes, and nothing tests whether the two would react.", "film": {"bulk_lattice_lengths_A": [3.902, 3.902, 3.902], "atoms": 40, "thickness_between_outer_atoms_A": 21.4, "plane_at_the_interface_before_relaxing": "1 O"}, "electrode": {"bulk_lattice_lengths_A": [2.857, 2.857, 2.857], "atoms": 20, "thickness_between_outer_atoms_A": 8.9, "plane_at_the_interface_before_relaxing": "2 Ni and 2 Al", "strain_in_the_plane": "−3.4% and −3.4%"}, "shortest_distance_across": "1.80 Å, from the electrode's Al to the film's O"}, "warnings": ["Some of these results are doubtful; see the notes after them."], "with_frozen_ions": {"method": "r²SCAN+rVV10, with electrons and then holes drawn in by a charged sheet over the film. The ions are frozen.", "program": "our DFT code", "no_value": "The gate changed the filling of the film's own levels by more than our limit, which is 2% of the added carriers, with both electrons and holes. That says nothing of a real stack's leakage, since this functional's gaps are too narrow and the levels may belong to the film's cut faces."}, "bulk_crystal": {"method": "The dielectric response of the film's bulk crystal in r²SCAN+rVV10, along the film's normal, at 0 K and in a fixed cell", "program": "our DFT code", "known_error": "Against measurements, the electronic value was 5% too high on average (41 crystals). The static one was a median of 5% off (43), but up to 60% too high where a mode is soft, and over three times too high in rutile.", "why_null": "The crystal has an unstable mode at 0 K, and so no static permittivity.", "pressure_at_this_lattice_GPa": -0.8, "static_permittivity": null, "electronic_permittivity": 5.65}, "structure": {"about": "As relaxed above. The first 40 atoms are the film's.", "cell_in_the_plane_A": [[3.902, 0.0], [0.0, 5.518]], "symbols": "O Sr Ti O O O Sr Ti O O O Sr Ti O O O Sr Ti O O O Sr Ti O O O Sr Ti O O O Sr Ti O O O Sr Ti O O Ni Al Ni Al Ni Al Ni Al Ni Al Ni Al Ni Al Ni Al Ni Al Ni Al", "positions_A": "1.95 1.72 38.09; 0.00 2.89 37.07; 1.95 0.32 37.04; 0.00 5.43 37.15; 1.95 4.00 35.86; 1.95 1.25 35.48; 0.00 0.12 34.26; 1.95 2.93 34.33; 3.90 2.80 34.31; 1.95 1.54 32.81; 1.95 4.30 33.04; 0.00 2.88 31.56; 1.95 0.15 31.54; 0.00 0.06 31.54; 1.95 4.12 30.25; 1.95 1.36 30.07; 0.00 0.10 28.80; 1.95 2.88 28.81; 0.00 2.83 28.78; 1.95 1.53 27.32; 1.95 4.29 27.48; 0.00 2.86 26.07; 1.95 0.11 26.06; 0.00 0.07 26.02; 1.95 4.11 24.74; 1.95 1.35 24.54; 0.00 0.08 23.30; 1.95 2.87 23.33; 0.00 2.80 23.27; 1.95 1.53 21.73; 1.95 4.30 22.00; 3.90 2.86 20.64; 1.95 0.11 20.54; 0.00 5.54 20.49; 1.95 3.91 19.36; 1.95 1.09 18.86; 0.00 5.51 17.68; 1.95 2.84 17.94; 3.90 2.63 17.86; 1.95 4.22 16.67; 3.90 0.06 6.19; 1.95 1.44 6.00; 1.95 0.06 8.19; 3.90 1.44 8.15; 3.90 0.06 10.21; 1.95 1.44 10.24; 1.95 0.05 12.31; 3.90 1.44 12.25; 3.90 0.04 14.20; 1.95 1.42 14.41; 3.90 2.82 6.19; 1.95 4.20 6.00; 1.95 2.81 8.19; 3.90 4.19 8.15; 3.90 2.81 10.21; 1.95 4.19 10.24; 1.95 2.83 12.32; 3.90 4.19 12.27; 3.90 2.83 14.21; 1.95 4.20 14.87"}, "notes_on_the_results": {"warnings": ["In the film's middle, bonds have changed by 0.07 Å rms and the spacing by −0.2%. So it is no longer quite the named crystal."]}, "run_times": ["structure search with the learned potential PET-MAD and D3 (60 atoms): 125 s on 16 vCPUs (Intel Xeon).", "r²SCAN+rVV10 relaxation of the stack in our DFT code (60 atoms): 249 s on 16 vCPUs (AMD EPYC).", "r²SCAN+rVV10 gating of the stack with frozen ions in our DFT code, 2 runs (60 atoms): 204 to 238 s each on 16 vCPUs (AMD EPYC).", "r²SCAN+rVV10 dielectric response of the bulk crystal in our DFT code (5 atoms): 20 s on 16 vCPUs (AMD EPYC)."]}